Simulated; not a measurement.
{"fragment": "CH3C(CH3)OH", "formula": "C3H7O", "face": "Ir(111)", "about": "Part of a network of reactions for the thermal atomic layer deposition of Ir on itself. The slab was cut from the crystal at rev-vdW-DF2's lattice (a = 3.859 Å), and is 11.1 Å thick, with its lowest 67% of atoms held. In rev-vdW-DF2's tests of this slab with Cl, CO and an adatom, a finer k-mesh than the energies' moved an energy of adsorption by up to 0.02 eV (1.0%), a wider cell (where the site was the same) by 0.05 eV (2.3%), and more held layers by 0.06 eV (2.9%), where the percentages are of those energies' mean size.", "method": "Plane-wave PAW DFT. rev-vdW-DF2 made the structures and vibrations, from starts that learned potentials proposed, and r²SCAN+rVV10, optB88-vdW and RPBE are single points on those structures. optB88-vdW is close kin to rev-vdW-DF2, so their agreement shows little, and RPBE has no dispersion, so it binds large fragments too weakly. A star marks what is adsorbed. Each fragment is alone in its cell on a clean face, where a film that grows is crowded and rough. Energies are electronic, with no zero-point energy unless they say so. The slab is Ir96, with its lowest 64 atoms held, in a cell of 1.03 nm² by 30 Å, with a dipole correction. Its k-mesh is 2×2 shifted for structures and 3×3 shifted for energies, which are extrapolated from a Gaussian smearing of 0.2 eV. Each energy had a search for lower electronic states. rev-vdW-DF2's also tested for a magnet, and the other methods have spin only where it found one. Free molecules and solids were relaxed in rev-vdW-DF2 too, in cells and meshes of their own, and each method has one cutoff for them and the slab. Atoms count as bonded within 1.22 times the sum of their covalent radii plus 0.1 Å, and hollows of different stacking aren't told apart. Wavenumbers are with the slab held still, so by the reduced mass the stretch of a bond to one of its atoms is too low, by up to about half where that atom is much the lighter.", "search": "The learned potential PET-MAD relaxed 112 starts, which were made by docking it at random sites. It then tried 64 changes to the lowest. Another learned potential relaxed 144 more starts. DFT relaxed 3 of the proposed structures.", "known_errors": ["Against 9 binding energies of H, O and small molecules on Ru, Rh and Ir, derived from measurements, the mean absolute error was 0.33 eV (29% of the mean size) in rev-vdW-DF2, 0.49 (43%) in r²SCAN+rVV10, 0.33 (29%) in optB88-vdW and 0.29 (25%) in RPBE. In rev-vdW-DF2, all of them were too strong. RPBE's error is mostly that of NH₃ and two alkanes, which it binds too weakly or not at all. In rev-vdW-DF2, 7 differences between them of over 0.2 eV (0.61 on average) were 25% off, and 100% had the right sign. So rev-vdW-DF2 missed our pass mark (0.2 eV and 25%, with differences under 50% off and 85% right in sign). Trends between faces are barely tested. No measured case had a halogen, a precursor or a large ligand, or was on Mo or a compound.", "A random 75 early fragments were searched again, about three times as hard and from another seed. In rev-vdW-DF2 that found a state over 0.1 eV lower (3% of a mean formation energy) in 6 of them, by at most 0.8 eV. The larger ones among them had had about 50 to 65 starts on PET-MAD, where later ones have 112."], "first_starts_that_became_something_else_on_PET-MAD": {"CH3C(CH3)O* + H*": 2}, "formation_energy_eV": {"reaction": "3 CH4(g) + H2O(g) → CH3C(CH3)OH* + 3.5 H2(g)", "rev-vdW-DF2": 1.6, "r²SCAN+rVV10": 1.61, "optB88-vdW": 1.57, "RPBE": 3.25, "range": "1.68 eV, 84% of their mean size (0.04 eV without RPBE)", "signs": "agree"}, "in_rev-vdW-DF2": {"bonded": "C to 1 Ir; O to 1 Ir", "bonds_to_the_slab_Å": {"C5–Ir(s)": [2.13], "O10–Ir(s)": [2.22]}, "own_bonds_Å": {"C1–C5": 1.52, "C5–C6": 1.52, "C5–O10": 1.51}, "bader_charge_e": -0.04, "bader_charges_e": {"C1": 0.01, "C5": 0.24, "C6": 0.03, "O10": -0.97}, "work_function_eV": {"clean": 5.75, "with_it": 4.89}, "d_band_centre_of_the_bonded_atoms_when_clean_eV": -2.13, "largest_move_of_a_slab_atom_Å": 0.17, "wavenumbers_cm-1": "67 107 116 241 249 264 290 340 392 413 545 607 660 880 903 963 1045 1066 1113 1246 1338 1353 1385 1404 1422 1424 2850 2898 2932 2961 3010 3014 3507", "poses_and_their_eV_above_it_on_the_structures_mesh": [["C to 1 Ir; O to 1 Ir", 0.0], ["no bond to the slab", 0.71]], "structure_Å": "C1 0.00 0.00 3.04; H2 0.39 0.06 4.07; H3 -1.10 0.08 3.08; H4 0.24 -0.99 2.61; C5 0.57 1.14 2.21; C6 0.35 2.47 2.90; H7 -0.72 2.74 2.89; H8 0.91 3.29 2.40; H9 0.71 2.42 3.94; O10 2.07 0.98 2.18; H11 2.27 0.04 2.35; Ir(s) -0.05 1.11 0.17; Ir(s) 2.67 1.12 0.05"}, "run_times": ["a search for a fragment's poses with the learned potential PET-MAD (107 atoms): 772 s on 16 vCPUs (AMD EPYC).", "relaxations with a learned potential, and not DFT (107 atoms): 29 s on one shared H100.", "rev-vdW-DF2 relaxation of a slab, 4 runs (96 to 107 atoms): 58 to 512 s each on 16 vCPUs (AMD EPYC).", "rev-vdW-DF2 single point on a slab, with a search for lower electronic states, 3 runs (96 to 107 atoms): 37 to 1,231 s each on 16 vCPUs (AMD EPYC, Intel Xeon).", "r²SCAN+rVV10 single point on a slab, with a search for lower electronic states, 2 runs (96 to 107 atoms): 276 to 416 s each on 16 vCPUs (AMD EPYC).", "optB88-vdW single point on a slab, with a search for lower electronic states, 2 runs (96 to 107 atoms): 70 to 145 s each on 16 vCPUs (AMD EPYC).", "RPBE single point on a slab, with a search for lower electronic states, 2 runs (96 to 107 atoms): 52 to 96 s each on 16 vCPUs (AMD EPYC).", "rev-vdW-DF2 force constants of an adsorbate by finite differences in the DFT code, 2 runs (107 atoms): 1,259 to 1,677 s each on 16 vCPUs (AMD EPYC)."]}